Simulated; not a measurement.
{"formula": "Rb3DyV2O8", "space_group": "P-3m1", "property": "effective masses", "method": {"name": "r²SCAN without spin–orbit coupling or phonons, as the bare bands' conductivity masses, averaged over each edge's carriers at 300 K", "program": "Our DFT code and BoltzTraP2 26.3.1"}, "notes": ["A carrier's mass is the harmonic mean over directions.", "The distance to the next band is the least at one k-point, among the states within 0.1 eV of the edge.", "Real 4f levels, which are left out, can lie within the gap, and then take the place of a band edge.", "The remaining notes are on the crystal's structure and ground state.", "Dy is calculated as trivalent, with its 4f electrons held in the core, so their moment and levels are left out. Its PAW file is pslibrary's, regenerated with an added f projector that was set by agreement with VASP.", "The gap in r²SCAN is usually too narrow, but the 4f levels that are left out, above all Pr's and Tb's, can really lie inside a wide gap, and make the real one narrower still."], "caution": "Some of these results are doubtful; see the notes after them.", "structure": {"cell": {"a": 5.997, "c": 7.847}, "sites": [["Rb", "1a", 0, 0, 0], ["Rb", "2d", "1/3", "2/3", 0.3013], ["Dy", "1b", 0, 0, 0.5], ["V", "2d", "1/3", "2/3", 0.7438], ["O", "2d", "1/3", "2/3", 0.9538], ["O", "6i", 0.176, 0.824, 0.6688]], "relaxed_in": "r²SCAN", "starting_structure": "a calculated one, made by putting other elements into a structure from the Materials Project or the Crystallography Open Database and relaxing it with the learned potential PET-OMat"}, "values": {"electron_mass_mₑ": 1.6, "electron_masses_by_direction_mₑ": {"in the ab plane": 1.3, "along c": 3.1}, "electron_density_of_states_mass_mₑ": 2.5, "effective_density_of_conduction_states_at_300_K_per_cm3": 1e+20, "conduction_bottom_at": "Γ", "distance_to_the_next_conduction_band_eV": 0.0, "hole_mass_mₑ": 3.8, "hole_masses_by_direction_mₑ": {"in the ab plane": 3.9, "along c": 3.7}, "hole_density_of_states_mass_mₑ": 11, "effective_density_of_valence_states_at_300_K_per_cm3": 9.6e+20, "valence_top_at": "M", "distance_to_the_next_valence_band_eV": 0.0}, "ground_state": {"method": "r²SCAN", "program": "our DFT code", "energy_above_hull_meV_per_atom": 0, "magnetic_order_without_4f_moments": "none"}, "notes_on_the_results": {"notes": ["Two bands meet at the conduction bottom, to within 5 meV."], "on_the_method": {"known_error": "We have no test on bands as narrow as its holes', whose masses depend strongly on the functional, and whose real carriers often hop as small polarons."}}, "run_times": {"this_property": ["Our DFT code, r²SCAN single point with band energies, 2 runs (14 atoms, 36 k-points): 10 s (bands at 1 k-point) and 14 s (bands at 38 k-points) on 4 vCPUs (Intel Xeon).", "Our DFT code, r²SCAN single point with band energies, 4 runs (14 atoms, 36 k-points): from 14 s (bands at 258 k-points) to 38 s (bands at 320 k-points) on 16 vCPUs (Intel Xeon), summing to 90 s.", "BoltzTraP2, band interpolation and Boltzmann transport (14 atoms, 9 bands, 489 irreducible k-points): 7 s on 4 vCPUs (AMD EPYC).", "Together these used 26 vCPU-minutes."]}}